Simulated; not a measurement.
{"formula": "Ca3Y3MnS8", "space_group": "R-3m", "property": "magnetic moments under pressure", "method": {"name": "r²SCAN, from cells of slightly less and more volume with the shape and atoms relaxed, at 0 K", "program": "dft", "known_error": "In our tests of r²SCAN on three strongly magnetic metals, the net moment's fall with pressure was within 12% of the measured one in two of them, but three times too small in YFe₂, and in 29 crystals whose d ln m/d ln V was 1 or more, another meta-GGA found no magnetic order in half, and typically differed by a factor of two in the rest."}, "notes": ["The remaining notes are on the crystal's structure and ground state.", "Without a U, r²SCAN can turn an insulating sulfide or selenide with moments into a metal, as r²SCAN did GaV₄S₈ in our tests, though most such metals had no gap in HSE06 either.", "r²SCAN can give a metal moments that are too large, or that the real one lacks, and can choose the wrong order."], "caution": "The crystal's structure or ground state is in some doubt; see the notes after the results.", "values": {"log_moment_slope_with_log_volume": 0.03, "hydrostatic_bulk_modulus_GPa": 68.1}, "structure": {"cell": {"a": 7.824, "c": 19.51}, "sites": [["Ca", "9d", 0.5, 0, 0.5], ["Y", "9e", 0.5, 0, 0], ["Mn", "3a", 0, 0, 0], ["S", "6c", 0, 0, 0.252], ["S", "18h", 0.1617, 0.8383, 0.0774]], "relaxed_in": "r²SCAN", "starting_structure": "a calculated one from the Alexandria database"}, "ground_state": {"method": "r²SCAN", "program": "dft", "energy_above_hull_meV_per_atom": 53, "magnetic_order": "antiferromagnetic", "kind_of_order_is_decided_in_this_method": false}, "notes_on_the_results": {"notes": ["With 2% less and more volume (steps of 0.02 in ln V), and the shape and atoms relaxed, in the same magnetic order, the pressure changes by +1.42 and −1.31 GPa, which is a bulk modulus of 68.1 GPa. Each 1% of volume changes a by 0.31% and c by 0.37%.", "The integral of the spin density's size, which is 0.34 μB per atom, changes by −0.06% when squeezed and by +0.05% when stretched, so d ln m/d ln V is 0.03.", "The remaining notes are on the crystal's structure and ground state.", "The magnetic order is undecided, since the lowest states are too close to rank with confidence.", "The ground state's Fermi level lies about 0.5 eV above a gap of about 0.8 eV, with 2 electrons between them for every 30 atoms."]}, "run_times": {"this_property": ["r²SCAN relaxation in a fixed cell, 5 runs (30 atoms, 196 k-points, spin-polarised): from 35 s (1 step) to 2.1 min (3 steps) on 16 vCPUs, summing to 6.6 min."]}}